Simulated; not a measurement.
{"formula": "Cs3Tl3PbCl8", "space_group": "R-3m", "property": "electric field gradients and quadrupole couplings", "method": {"name": "r²SCAN+rVV10", "program": "dft", "known_error": "In our tests on 74 crystals, 83 quadrupole couplings of various elements lay typically 10% from the measured ones, and within 25% four times in five, though small ones can be far off."}, "notes": ["The gradients are for atoms at rest. Vzz is the tensor's principal value of largest size. A coupling is the size of eQVzz/h, for the isotope's tabulated quadrupole moment Q (Stone, IAEA, INDC(NDS)-0833, 2021). A site's number counts its element's sites in the structure's order.", "Spin–orbit coupling is left out, which can move the gradients at and beside Tl and Pb. In our tests it moved some heavy elements' by next to nothing, and Bi's in Bi₂Se₃ by over half.", "We haven't compared a gradient at Tl and Pb with measurement, so the known error doesn't cover it.", "The remaining notes are on the crystal's structure and ground state.", "Without spin–orbit coupling, the gap in r²SCAN+rVV10 of a halide of Tl or Pb is typically about 10% too narrow.", "With spin–orbit coupling a gap in r²SCAN+rVV10 is usually too narrow, so it needn't be nearer the real one than the gap without."], "structure": {"cell": {"a": 9.11, "c": 23.945}, "sites": [["Cs", "9d", 0.5, 0, 0.5], ["Tl", "9e", 0.5, 0, 0], ["Pb", "3a", 0, 0, 0], ["Cl", "6c", 0, 0, 0.2574], ["Cl", "18h", 0.1511, 0.8489, 0.0695]], "relaxed_in": "r²SCAN+rVV10", "starting_structure": "a calculated one from the Alexandria database"}, "values": {"sites": {"Cs": {"Vzz_1e21_V_per_m2": -7.57, "asymmetry": 0.16, "isotope": "133Cs", "quadrupole_coupling_size_MHz": 0.628, "highest_NQR_line_MHz": 0.134}, "Tl": {"Vzz_1e21_V_per_m2": 4.79, "asymmetry": 0.2}, "Pb": {"Vzz_1e21_V_per_m2": 0.88, "asymmetry": 0.0}, "Cl1": {"Vzz_1e21_V_per_m2": 0.43, "asymmetry": 0.0, "Vzz_axis": "along c", "isotope": "35Cl", "quadrupole_coupling_size_MHz": 0.847, "highest_NQR_line_MHz": 0.423}, "Cl2": {"Vzz_1e21_V_per_m2": 2.99, "asymmetry": 0.16, "Vzz_axis": "towards a neighbouring Pb", "isotope": "35Cl", "quadrupole_coupling_size_MHz": 5.9, "highest_NQR_line_MHz": 2.96}}}, "ground_state": {"method": "r²SCAN+rVV10", "program": "dft", "energy_above_hull_meV_per_atom": 57, "magnetic_order": "none"}, "notes_on_the_results": {"notes": ["By Löwdin's projections, Cl1's p orbital along the axis of Vzz holds 1.81 electrons, and the two across it 1.82 each on average; Cl2's p orbital along the axis of Vzz holds 1.80 electrons, and the two across it 1.84 each on average. These counts move charge from anions to cations, so they compare only between sites with like neighbours, and to about 0.03 electron. In our tests an imbalance of under 0.2 electron followed the gradient poorly."]}, "run_times": {"this_property": ["r²SCAN+rVV10 single point with electric field gradients (15 atoms, 4×4×4 k-mesh): 44 s on 4 vCPUs (Intel Xeon).", "r²SCAN+rVV10 single point (15 atoms, 4×4×4 k-mesh): 56 s on 4 vCPUs (Intel Xeon).", "Together these used 6.7 vCPU-minutes."]}}